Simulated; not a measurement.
{"material": "amorphous La₅₂Al₄₈ oxide", "nominal_atomic_percent": {"Al": 19.2, "La": 20.8, "O": 60.0}, "how_its_cells_were_made": "The learned potential PET-MAD-S 1.6 cooled 6 melts of about 100 atoms (starting temperature 3700 to 3900 K) at 80 to 86 K/ps, with its pressure corrected to DFT's, to 45% of their starting temperature, and then to 300 K in a few ps. VASP, in r²SCAN+rVV10 without spin, then relaxed each glass's atoms and volume at 0 K. Springs kept the hot anions from pairing. So fast a quench leaves more disorder than a real glass has, and the composition may really crystallise or unmix.", "cell": "Number 4 of 6. One cell's values scatter about the glass's.", "atoms_in_the_cell": {"Al": 20, "La": 20, "O": 60}, "structure": {"method": "A learned potential's quench, last relaxed in r²SCAN+rVV10 by our DFT code.", "cubic_cell_side_angstrom": 11.258, "positions_angstrom": {"Al": [[8.19, 8.75, 6.7], [10.38, 9.8, 1.89], [0.0, 0.29, 10.77], [7.35, 4.15, 1.67], [1.71, 9.26, 0.71], [2.11, 1.68, 8.67], [10.92, 1.77, 1.95], [8.57, 0.35, 6.88], [5.81, 7.21, 7.72], [1.47, 3.05, 5.97], [1.56, 4.21, 1.82], [7.28, 8.85, 2.44], [2.64, 10.03, 9.23], [9.94, 5.77, 9.54], [0.38, 3.09, 10.71], [2.66, 7.51, 7.21], [9.7, 8.11, 4.27], [3.26, 4.98, 4.18], [5.39, 2.89, 5.23], [2.85, 0.02, 6.32]], "La": [[1.85, 6.36, 10.07], [11.13, 5.91, 6.3], [6.87, 5.51, 10.18], [4.83, 10.13, 0.6], [4.4, 3.0, 0.34], [4.1, 4.2, 8.1], [1.66, 8.18, 3.74], [5.28, 9.52, 5.36], [8.09, 1.91, 10.77], [7.17, 1.01, 3.47], [6.9, 5.83, 4.73], [9.53, 3.56, 4.16], [10.92, 0.54, 4.88], [7.99, 9.1, 10.45], [10.2, 5.99, 1.47], [3.0, 0.75, 3.18], [7.78, 3.47, 7.24], [5.56, 0.76, 8.63], [4.18, 6.53, 1.36], [10.91, 9.27, 8.25]], "O": [[4.99, 1.47, 4.3], [4.63, 4.47, 5.12], [9.17, 6.84, 10.73], [1.42, 7.68, 5.99], [2.11, 11.26, 7.97], [10.54, 9.6, 3.67], [11.1, 3.78, 2.18], [2.92, 8.15, 0.06], [11.22, 11.24, 1.31], [3.55, 6.68, 3.68], [4.34, 7.84, 6.92], [1.45, 10.36, 10.55], [1.84, 3.2, 0.39], [6.73, 11.18, 10.74], [8.43, 4.27, 0.32], [1.47, 5.91, 1.36], [6.95, 2.43, 1.66], [9.51, 1.44, 2.95], [2.5, 5.91, 7.88], [3.66, 2.05, 9.41], [8.03, 7.89, 3.71], [3.13, 4.08, 2.64], [0.71, 1.63, 9.69], [10.99, 3.08, 5.87], [8.67, 8.88, 8.34], [5.52, 2.6, 6.95], [7.02, 3.37, 4.7], [4.52, 11.08, 6.74], [2.08, 8.53, 8.55], [1.84, 4.57, 5.14], [2.64, 9.8, 2.11], [6.82, 7.74, 6.34], [0.2, 8.52, 1.27], [7.47, 10.33, 6.28], [10.79, 6.8, 3.82], [3.91, 5.25, 10.45], [5.85, 4.94, 1.23], [4.24, 10.35, 9.67], [4.25, 0.94, 1.29], [6.27, 7.67, 9.33], [6.22, 8.11, 1.23], [0.93, 1.63, 3.15], [6.08, 5.46, 7.68], [8.76, 4.77, 8.79], [2.06, 1.41, 5.57], [8.84, 5.19, 5.75], [10.45, 2.01, 0.22], [8.24, 5.09, 2.86], [8.68, 9.54, 1.58], [10.99, 6.74, 8.51], [11.16, 4.74, 10.36], [6.22, 10.07, 3.16], [9.69, 8.17, 6.0], [2.72, 10.12, 4.98], [8.69, 1.45, 5.5], [10.22, 10.97, 6.9], [7.99, 1.27, 8.25], [6.24, 3.12, 9.83], [9.98, 10.58, 10.1], [1.98, 3.07, 7.63]]}}, "density": {"method": "The volume that VASP's r²SCAN+rVV10 gave after the learned potential's quench.", "known_error": "It was 4% from the measured density (root mean square) in 45 oxide glasses and dense films.", "g_per_cm3": 4.98}, "thermal_conductivity": {"method": "Calculated by the harmonic theory of Allen and Feldman, in r²SCAN+rVV10 without spin, by our plane-wave PAW DFT code. That relaxed the cell's atoms again at its volume, to 0.003 eV/Å, and found its force constants by perturbation theory, at 500 eV and Γ. They were interpolated to 4×4×4 wavevectors, with the long-ranged forces of the Born charges. A mode's diffusivity sums its couplings to the others by the heat flux, and we gave that sum's delta function a Gaussian's standard deviation of 1.1 meV, which is four spacings of the lower half of the modes. The modes have Bose–Einstein statistics, and the structure is frozen at every temperature. Anharmonicity, the long free paths of sound waves, any electrons' heat and a film's interfaces are left out.", "known_error": "It usually reads low, and it failed its check on films. For about 55 bulk oxide glasses at room temperature, it gave a median 0.8 of the measured value, and 0.65 to 1.1 for eight in ten. About a quarter of those were measured as diffusivities, which we multiplied by our own heat capacities. For 19 oxide and nitride films the median was 0.8 too, but that range was 0.5 to 1.6, and it predicted the changes between one laboratory's films no better than assuming none. In–Zn and In–Ga–Zn oxides read 0.45 to 0.75, and no oxide of Hf or Zr could be checked. Other temperatures are nearly unchecked, and the cold values can be much lower still, as Si₃N₄'s was at 100 K.", "at_300_k_w_per_m_k": 0.781, "along_x_y_and_z_at_300_k_w_per_m_k": [0.767, 0.756, 0.819], "by_temperature_w_per_m_k": {"100 K": 0.393, "150 K": 0.546, "200 K": 0.653, "250 K": 0.728, "300 K": 0.781, "400 K": 0.847, "500 K": 0.884, "600 K": 0.906}}, "dielectric_response": {"method": "Perturbation theory in r²SCAN+rVV10 by our DFT code, on a shifted 2×2×2 mesh, with the ions' part from the harmonic modes at Γ. One soft mode can dominate that part in a cell.", "known_error": "These weren't themselves checked against measurements. In 356 oxide cells both constants were a median 2% above those of a method in VASP, whose static constant erred by about 25% against measured oxides. That one was 1.6 to 1.8 times too high for five of nine films with much La or Zr, and only 0.4 to 0.6 of the four highest measured constants, those of Nb₂O₅, SrTa₂O₆, LaLuO₃ and a bismuth borate.", "electronic_dielectric_constant": 3.57, "static_dielectric_constant": 17.3, "mean_born_charges_e": {"Al": 2.65, "La": 3.97, "O": -2.21}}, "run_times": ["r²SCAN+rVV10 relaxation, perturbation theory with a field and Allen–Feldman sums in our DFT code (100 atoms): 495 s on 16 vCPUs (AMD EPYC)."]}